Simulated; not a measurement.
{"subject": "A step of wet etching: the Nb–N bond of NbO(OH)₂–NHNbO(OH)₂, attacked in water by H₃O⁺ (hydrolysis), with 3 further water molecules", "context": "The cluster is a free molecule that stands for one site of the oxidised surface of a nitride of Nb, with no lattice to hold it. A metal starts with at most four neighbours here, fewer than it has in many solids, and so may react far more easily than its film. Its levels include its uptake of water, which is taken to be fast, so they aren't like for like with a nonmetal's. It can take up only the case's own few waters, which it shares with any second metal, so it may still have too few. The etchant is met in acid baths. Clusters and etchants are crossed systematically, so this needn't be a workable etch, and one step's rate isn't a film's etch rate.", "cluster_smiles": "[O]=[Nb]([OH])([OH])[NH:2][Nb:1](=[O])([OH])[OH]", "etchant_smiles": "[OH3+:3]", "numbered_atoms": "1 is the centre, 2 leaves it, and 3 or an atom like it attacks. Protons on N, O, S and halogens are free to move, so the names are of the starting forms.", "total_charge": 1, "method": {"search": "A learned potential (OrbMol-v2), with a correction for the solvent that we fitted to DFT, searched at random for the complexes, intermediates and saddles, with protons passing directly or by way of the other molecules. It kept only paths on which the named etchant breaks the named bond, though a water may bind the centre too, and which leave the cluster's other bonds whole. So an attack by another of the molecules, on another bond or on a capping group may be faster. It also left out structures with a further bridge to a metal, which can be much lower. Most of that search ran on a quicker network that we taught to copy the potential, which then refined the lowest. A second search tried more of the waters on each metal, and other ways of sharing them and their protons, at the minima and saddles of the likelier paths, and a third did so again at those that then seemed to decide the barrier. DFT converged those that seemed clearly lower, and ωB97M-V chose among them. B3LYP-D4 binds each of a metal's ligands about 10 kJ/mol more weakly than ωB97M-V. That, and its liking for H₃O⁺, were then allowed for in choosing those forms, the paths and the side wells. All structures are closed shells, so no path by way of radicals, or of the solid's own electrons and holes, was searched.", "structures_and_vibrations": "B3LYP-D4 in PySCF, in a C-PCM continuum of water with SMD's radii (but at least 2 Å for metals), then converged the lowest candidates, followed each saddle downhill to both its ends by relaxations in short steps, and gave the vibrations, by differences of its forces. Its basis is def2-SVP on H to F, and def2-TZVP on heavier atoms without the main groups' f functions, with diffuse functions on N, chalcogens and halogens. Every structure, vibration and energy here is from DFT or beyond. ", "energies": "Final energies are single points by PySCF, in the def2-TZVPD basis with density fitting, in SMD's continuum of water at 25 °C, with SMD18's radii for Br and I and at least 2 Å for each metal. Elements past Kr have def2's scalar-relativistic core potentials, and there is no other relativity, no spin–orbit coupling and no counterpoise correction. The second continuum is C-PCM, with 1.2 times the van der Waals radii (1.32 Å for H, and at least 2.4 Å for metals) and no surface tensions. The values in a vacuum are on the same structures. There most ions with two or more negative charges don't bind their last electrons, which only the basis holds in. CCSD(T) is a composite estimate of its basis limit in a vacuum, with ωB97M-V's solvation energy added: Hartree–Fock in quadruple zeta, MP2's correlation extrapolated from triple and quadruple zeta (both by PySCF), and Psi4's DLPNO-CCSD(T) less its local MP2 in triple zeta, with its normal cut-offs, but for a tight one on pairs and looser ones on triples. The bases are jun-cc-pV(n+d)Z for H, B to F and Al to Cl, cc-pwCVnZ for the d block, and aug-cc-pwCVnZ less its highest diffuse shell for the heavier p block, with core potentials from Cu on. The d block's outer cores and the heavier p block's d shells are correlated, and other cores are frozen. On 14 small reactions of ours, the local approximation was 0.014 eV (0.6% of their mean size) from canonical CCSD(T) on average, and at most 0.04 eV (3%), and bound every complex a little too weakly.", "charges_and_bond_orders": "Charges, Wiberg's bond orders (both in intrinsic atomic orbitals) and frontier levels are ωB97M-V's in SMD. Atoms are numbered by their lines in that point's own structure, and angles are in degrees.", "free_energies": "A free energy adds to each method's energy the zero-point and thermal terms of a rigid rotor and harmonic oscillator, with Grimme's free-rotor entropy for soft modes, at 1 mol/L. Each state is the lowest arrangement that was found for it, with no symmetry number or entropy of conformers, so values are for one bond. Changes of conformer and of hydrogen bonds, the moves of protons away from an intermediate's centre or within the reactants' and products' complexes, and a metal's uptake of water are all taken to be fast.", "barriers_and_rates": "The barrier is the largest rise in free energy along the path, from the separate reactants, their complex, or any intermediate that is reached before that rise's top. B3LYP-D4, with estimated thermal terms, judges which minima off the path are so reached. But where such a minimum seemed deep enough to raise the barrier, and its way in lay within about 30 kJ/mol of that top, ωB97M-V at 25 °C settles it for all methods. Every method's barrier is along the path that is lowest by ωB97M-V, which needn't be its own lowest. Rates are Eyring's, with no tunnelling or recrossing. The continuum is that of pure water at 25 °C at every temperature, which is a rough stand-in for a hot or concentrated bath, and its own entropy is counted in the energy. Bringing molecules together costs a gas's entropy here, so a barrier from the separate reactants probably grows too fast with temperature, by roughly 15 kJ/mol in 100 K, and these rates give no reliable activation energy."}, "known_errors": "These calculations missed their check against measurements, in every method. On 31 measured rates of molecules in water, ωB97M-V's barriers are 13 kJ/mol (17%) off on average, which is over a hundredfold in rate. It orders 49 of 53 clearly different pairs of molecules' rates rightly, but its differences are about as far off as the measured ones are large. Against 19 etch rates of Si, Ge and their compounds, each taken as one site's barrier, it's 27 kJ/mol (30%) off, and orders only 16 of 21 clear pairs rightly, so it doesn't predict selectivities. Its 22 activation energies are 30 kJ/mol (51%) too low on average. No molecule tested an oxidation, fluoride's attack on Si, or any bond of Si or Ge but Si–O, and nothing tested HfO₂, ZrO₂, a low-k film or any III–V compound but AlN. For metals, ωB97M-V's barriers are 15 kJ/mol (29%) too low on average for eight exchanges on dissolved Al and Ga. Against nine etch rates of metals' oxides they are 44 (54%) too low, and order only 8 of 14 clear pairs rightly. Water's own path also runs in such a bath, so a barrier above water's doesn't mean that this etchant slows the step. In our own tests, three new searches in place of the one, with an earlier and less thorough way of following them up, moved 102 barriers by 4 kJ/mol (6%) on average, 13 of them by over 10, and by at most 26. Converging and vibrating the structures again in a triple-zeta basis on every atom moved 21 smaller cases' barriers by 1.2 kJ/mol (1.4%) on average, and by at most 4. The forces leave out the grid's response. Adding it, on a finer grid, moved 34 structures' free energies by 0.3 kJ/mol on average (0.4% of a typical barrier), and by at most 3.", "separate_reactants": {"about": "The zero of every level is the cluster alone at 1 mol/L, and the etchant together with its waters at 1 mol/L, each in the continuum. Its metal has taken up no more water there, so the other levels include any that it then binds.", "cluster": {"centre": "Nb6", "centre's_charge": 1.85, "centre's_neighbours": [{"atoms": "Nb6–N5", "group": "NH(Nb), which leaves", "length_ang": 2.009, "bond_order": 0.88, "charge": -1.02, "hydrogen_bonds_accepted": 0}, {"atoms": "Nb6–O7", "group": "OH", "length_ang": 1.924, "bond_order": 0.88, "charge": -0.82, "hydrogen_bonds_accepted": 0, "angle_from_the_leaving_atom": 110}, {"atoms": "Nb6–O8", "group": "O", "length_ang": 1.729, "bond_order": 1.83, "charge": -0.71, "hydrogen_bonds_accepted": 0, "angle_from_the_leaving_atom": 107}, {"atoms": "Nb6–O9", "group": "OH", "length_ang": 1.924, "bond_order": 0.88, "charge": -0.82, "hydrogen_bonds_accepted": 0, "angle_from_the_leaving_atom": 109}], "highest_filled_eV": -10.074, "lowest_empty_eV": 0.548}, "etchant_with_its_waters": {"molecules": "H₃O⁺ + 3 H₂O", "highest_filled_eV": -12.24, "imaginary_modes_counted_as_real_per_cm": ["30i"]}}, "mechanism": "hydrolysis, in which the metal's uptake of water isn't counted as a step of its own", "lowest_path_found": [{"point": "the reactants' complex", "molecules": "Nb₂H₁₄NO₁₀⁺", "free_energy_at_25_C_kJ_per_mol": {"ωB97M-V": -79.8, "PBE0-D3(BJ)": -49.7, "r²SCAN-D4": -69.9, "LC-ωPBE-D3(BJ)": -79.2, "ωB97M-V in C-PCM": -102.3}, "energy_without_thermal_terms_by_ωB97M-V_kJ_per_mol": -170.2, "centre": "Nb6", "centre's_charge": 1.83, "centre's_neighbours": [{"atoms": "Nb6–N5", "group": "NH₂(Nb), which leaves", "length_ang": 2.237, "bond_order": 0.45, "charge": -0.95, "hydrogen_bonds_accepted": 0}, {"atoms": "Nb6–O7", "group": "O", "length_ang": 1.742, "bond_order": 1.77, "charge": -0.67, "hydrogen_bonds_accepted": 1, "angle_from_the_leaving_atom": 94}, {"atoms": "Nb6–O8", "group": "OH₂", "length_ang": 2.425, "bond_order": 0.18, "charge": -0.74, "hydrogen_bonds_accepted": 0, "angle_from_the_leaving_atom": 78}, {"atoms": "Nb6–O9", "group": "OH", "length_ang": 1.938, "bond_order": 0.88, "charge": -0.8, "hydrogen_bonds_accepted": 0, "angle_from_the_leaving_atom": 156}, {"atoms": "Nb6–O11", "group": "OH", "length_ang": 1.926, "bond_order": 0.91, "charge": -0.79, "hydrogen_bonds_accepted": 0, "angle_from_the_leaving_atom": 90}, {"atoms": "Nb6–O12", "group": "OH₂", "length_ang": 2.215, "bond_order": 0.33, "charge": -0.72, "hydrogen_bonds_accepted": 0, "angle_from_the_leaving_atom": 78}]}, {"point": "saddle 1", "what": "Between the two ends of its descents, Nb6–N5 breaks.", "unstable_mode_per_cm": "42i", "that_mode_mostly_changes": ["N5–Nb6"], "free_energy_at_25_C_kJ_per_mol": {"ωB97M-V": -55.4, "PBE0-D3(BJ)": -27.8, "r²SCAN-D4": -44.8, "LC-ωPBE-D3(BJ)": -52.4, "ωB97M-V in C-PCM": -79.7}, "energy_without_thermal_terms_by_ωB97M-V_kJ_per_mol": -130.4, "centre": "Nb6", "centre's_charge": 1.86, "centre's_neighbours": [{"atoms": "Nb6–N5", "group": "NH₂(Nb), which leaves", "length_ang": 3.192, "bond_order": 0.05, "charge": -0.89, "hydrogen_bonds_accepted": 0}, {"atoms": "Nb6–O7", "group": "O", "length_ang": 1.717, "bond_order": 1.91, "charge": -0.64, "hydrogen_bonds_accepted": 0, "angle_from_the_leaving_atom": 175}, {"atoms": "Nb6–O8", "group": "OH", "length_ang": 1.954, "bond_order": 0.79, "charge": -0.79, "hydrogen_bonds_accepted": 1, "angle_from_the_leaving_atom": 80}, {"atoms": "Nb6–O9", "group": "OH", "length_ang": 1.949, "bond_order": 0.82, "charge": -0.84, "hydrogen_bonds_accepted": 0, "angle_from_the_leaving_atom": 68}, {"atoms": "Nb6–O11", "group": "OH", "length_ang": 1.998, "bond_order": 0.67, "charge": -0.82, "hydrogen_bonds_accepted": 1, "angle_from_the_leaving_atom": 75}, {"atoms": "Nb6–O12", "group": "OH₂", "length_ang": 2.298, "bond_order": 0.27, "charge": -0.71, "hydrogen_bonds_accepted": 0, "angle_from_the_leaving_atom": 83}]}, {"point": "the products' complex", "molecules": "NbH₈O₆⁺ + NbH₆NO₄", "free_energy_at_25_C_kJ_per_mol": {"ωB97M-V": -128.2, "PBE0-D3(BJ)": -105.6, "r²SCAN-D4": -122.1, "LC-ωPBE-D3(BJ)": -132.1, "ωB97M-V in C-PCM": -148.1}, "energy_without_thermal_terms_by_ωB97M-V_kJ_per_mol": -210.5, "centre": "Nb6", "centre's_charge": 1.84, "centre's_neighbours": [{"atoms": "Nb6–N5", "group": "NH₃(Nb), which leaves", "length_ang": 5.93, "bond_order": 0, "charge": -0.79, "hydrogen_bonds_accepted": 0}, {"atoms": "Nb6–O7", "group": "OH", "length_ang": 1.933, "bond_order": 0.88, "charge": -0.81, "hydrogen_bonds_accepted": 0}, {"atoms": "Nb6–O8", "group": "OH₂", "length_ang": 2.206, "bond_order": 0.34, "charge": -0.71, "hydrogen_bonds_accepted": 0}, {"atoms": "Nb6–O9", "group": "OH₂", "length_ang": 2.22, "bond_order": 0.33, "charge": -0.72, "hydrogen_bonds_accepted": 0}, {"atoms": "Nb6–O11", "group": "OH₂", "length_ang": 2.341, "bond_order": 0.22, "charge": -0.75, "hydrogen_bonds_accepted": 0}, {"atoms": "Nb6–O12", "group": "O", "length_ang": 1.726, "bond_order": 1.89, "charge": -0.65, "hydrogen_bonds_accepted": 0}, {"atoms": "Nb6–O13", "group": "OH", "length_ang": 1.93, "bond_order": 0.89, "charge": -0.81, "hydrogen_bonds_accepted": 0}]}], "barrier": {"at_25_C_kJ_per_mol": {"ωB97M-V": 24.3, "PBE0-D3(BJ)": 21.8, "r²SCAN-D4": 25.1, "LC-ωPBE-D3(BJ)": 26.7, "ωB97M-V in C-PCM": 22.6}, "range_over_the_methods_kJ_per_mol": 4.9, "that_range_as_percent_of_ωB97M-V's_barrier": 20, "by_ωB97M-V_it_runs": "from the reactants' complex to saddle 1", "its_parts_by_ωB97M-V_kJ_per_mol": {"energy_in_a_vacuum": 4.3, "the_continuum": 35.6, "zero_point_energy": -11.1, "thermal_enthalpy": 2.4, "minus_T_times_entropy": -6.8}, "the_same_rise_by_the_structures'_B3LYP-D4_kJ_per_mol": 17.6}, "rates": [{"celsius": 25, "barrier_by_ωB97M-V_kJ_per_mol": 24.3, "log10_of_the_rate_per_second_with_1_mol_per_L_of_etchant": {"ωB97M-V": 8.5, "PBE0-D3(BJ)": 9.0, "r²SCAN-D4": 8.4, "LC-ωPBE-D3(BJ)": 8.1, "ωB97M-V in C-PCM": 8.8}}, {"celsius": 80, "barrier_by_ωB97M-V_kJ_per_mol": 23.3, "log10_of_the_rate_per_second_with_1_mol_per_L_of_etchant": {"ωB97M-V": 9.4, "PBE0-D3(BJ)": 9.8, "r²SCAN-D4": 9.3, "LC-ωPBE-D3(BJ)": 9.1, "ωB97M-V in C-PCM": 9.7}}, {"celsius": 160, "barrier_by_ωB97M-V_kJ_per_mol": 22.0, "log10_of_the_rate_per_second_with_1_mol_per_L_of_etchant": {"ωB97M-V": 10.3, "PBE0-D3(BJ)": 10.6, "r²SCAN-D4": 10.2, "LC-ωPBE-D3(BJ)": 10.0, "ωB97M-V in C-PCM": 10.5}}], "net_reaction": {"about": "That bond's reaction with the neutral reagent, between separate molecules in the continuum with no explicit water, each at 1 mol/L but for water, which is pure. The form of [NH2][Nb](=[O])([OH])[OH] that is used has NH₃(Nb) and O(Nb) in place of the named form's NH₂(Nb) and OH(Nb), since none was found that is clearly lower by ωB97M-V. Against eight measured equilibria, ωB97M-V's net reactions are 28 kJ/mol (109%) too favourable for the four in which HF replaces a borate's OH, and 6 (47%) off on average for the rest.", "smiles": "O + [O]=[Nb]([OH])([OH])[NH][Nb](=[O])([OH])[OH] >> [NH2][Nb](=[O])([OH])[OH] + [O]=[Nb]([OH])([OH])[OH]", "free_energy_at_25_C_kJ_per_mol": {"ωB97M-V": -62.0, "PBE0-D3(BJ)": -59.4, "r²SCAN-D4": -65.4, "LC-ωPBE-D3(BJ)": -65.9, "CCSD(T)": -69.5, "ωB97M-V in C-PCM": -52.6}, "energy_without_thermal_terms_by_ωB97M-V_kJ_per_mol": -50.3}, "starts_in_the_search": 13078, "series": ["MO(OH)₂–NHMO(OH)₂, in which what changes is the element M", "NbO(OH)₂–NHNbO(OH)₂ with each etchant"], "structures_ang": {"the separate cluster": ["O 1.255 1.457 -1.244", "Nb 1.661 0.657 0.233", "O 3.178 -0.503 0.009", "O 2.022 1.914 1.643", "N 0.037 -0.434 0.694", "Nb -1.752 -0.740 -0.168", "O -1.504 -1.482 -1.926", "O -2.615 -1.841 0.848", "O -2.686 0.937 -0.311", "H 3.634 -0.669 -0.832", "H 1.944 2.879 1.566", "H 0.176 -0.955 1.574", "H -1.819 -2.357 -2.205", "H -3.532 1.138 0.121"], "the reactants' complex": ["O -0.618 0.408 2.855", "Nb 0.665 -0.138 1.830", "O 2.304 -0.847 0.210", "O 1.154 1.584 0.975", "N -0.637 -0.798 0.221", "Nb -0.702 -0.067 -1.892", "O 1.021 -0.174 -2.124", "O -3.023 0.099 -1.209", "O -1.266 1.077 -3.351", "O 1.049 -1.878 2.581", "O -1.258 -1.810 -2.494", "O -0.784 1.821 -0.738", "O 2.494 0.401 3.025", "H 2.018 -0.638 -0.711", "H 1.999 1.687 0.511", "H -1.600 -0.801 0.570", "H -3.297 0.961 -0.856", "H -2.140 1.497 -3.382", "H -0.404 -1.788 0.075", "H 1.847 -2.396 2.392", "H -3.684 -0.129 -1.882", "H -2.187 -2.092 -2.510", "H 2.547 -1.786 0.205", "H -0.814 2.633 -1.270", "H -0.035 1.911 -0.072", "H 2.667 -0.077 3.853", "H 2.682 1.340 3.189"], "saddle 1": ["O 0.753 -1.421 -1.168", "Nb 0.811 0.709 -1.687", "O 1.824 2.334 -1.989", "O -0.196 0.520 -3.078", "N -0.603 1.283 -0.417", "Nb -1.290 -0.692 1.995", "O -1.764 -1.663 3.329", "O 0.653 -0.577 2.178", "O -1.695 1.166 2.427", "O 2.105 0.604 0.280", "O -1.232 -1.857 0.373", "O -3.429 -0.528 1.174", "O 2.726 -0.244 -2.554", "H 1.822 2.775 -2.853", "H -0.042 -1.669 -0.574", "H -1.587 1.393 -0.660", "H 1.141 -1.093 2.839", "H -2.109 1.384 3.276", "H -0.402 1.766 0.459", "H 1.633 0.182 1.051", "H 2.483 1.436 0.604", "H -1.641 -2.736 0.380", "H 1.544 -1.801 -0.752", "H -3.855 0.344 1.231", "H -3.576 -0.850 0.269", "H 3.265 0.332 -3.121", "H 2.659 -1.098 -3.013"], "the products' complex": ["O 0.652 0.979 -1.936", "Nb -0.530 2.046 -0.798", "O -2.047 0.804 -1.042", "O -0.521 1.794 1.146", "N 1.483 3.109 -0.311", "Nb -0.066 -2.506 0.802", "O 1.384 -2.522 2.080", "O -0.951 -0.727 1.760", "O -1.345 -1.706 -0.827", "O -1.111 3.545 -1.424", "O 1.379 -0.912 -0.120", "O -1.267 -3.473 1.578", "O 0.601 -3.689 -0.569", "H 1.263 -2.916 2.958", "H -1.660 -0.749 -0.887", "H 2.161 2.466 0.107", "H -1.892 -0.777 1.990", "H -0.687 2.485 1.805", "H 1.362 3.880 0.353", "H 1.183 -0.299 -0.872", "H -1.084 -1.972 -1.723", "H 1.986 -0.438 0.470", "H 0.155 -4.521 -0.791", "H 1.229 1.335 -2.631", "H -2.856 1.019 -1.530", "H 1.930 3.507 -1.142", "H -0.752 0.236 1.554"]}, "run_times": ["search by a learned potential (OrbMol-v2) plus a model of solvation (27 atoms): 634 s on 32 vCPUs (AMD EPYC).", "convergence of saddles, with the descents to their ends, by B3LYP-D4 in C-PCM water, in PySCF, 2 runs (27 atoms): 659 to 676 s each on 16 vCPUs (AMD EPYC, Intel Xeon).", "relaxation of the lowest candidates by B3LYP-D4 in C-PCM water, in PySCF, 4 runs (27 atoms): 180 to 634 s each on 16 vCPUs (AMD EPYC).", "search by a learned potential (OrbMol-v2) plus a model of solvation, 7 runs (9 to 27 atoms): 18 to 752 s each on 16 vCPUs (AMD EPYC, Intel Xeon).", "vibrations by B3LYP-D4 in C-PCM water, in PySCF, 4 runs (27 atoms): 652 to 1,060 s each on 32 vCPUs (AMD EPYC, Intel Xeon).", "def2-TZVPD single points in PySCF, in four functionals in SMD water, and in ωB97M-V also in C-PCM and a vacuum, 6 runs (27 atoms): 856 to 1,360 s each on 8 vCPUs (AMD EPYC, Intel Xeon).", "relaxation of the lowest candidates by B3LYP-D4 in C-PCM water, in PySCF (14 atoms): 375 s on 8 vCPUs (Intel Xeon).", "vibrations by B3LYP-D4 in C-PCM water, in PySCF (14 atoms): 229 s on 16 vCPUs (AMD EPYC).", "relaxation of the lowest candidates by B3LYP-D4 in C-PCM water, in PySCF, 5 runs (3 to 13 atoms): 17 to 107 s each on 4 vCPUs (AMD EPYC).", "vibrations by B3LYP-D4 in C-PCM water, in PySCF, 5 runs (3 to 13 atoms): 7 to 149 s each on 4 vCPUs (AMD EPYC, Intel Xeon).", "search by a learned potential (OrbMol-v2) plus a model of solvation, 3 runs (3 to 9 atoms): 10 to 244 s each on 4 vCPUs (AMD EPYC, Intel Xeon).", "def2-TZVPD single points in PySCF, in four functionals in SMD water, and in ωB97M-V also in C-PCM and a vacuum, 6 runs (3 to 14 atoms): 18 to 562 s each on 4 vCPUs (AMD EPYC, Intel Xeon)."]}